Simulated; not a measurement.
{"material": "CoAl on CdTe(001)", "family": "semiconductors under one contact", "design": {"semiconductor": "CdTe", "face": "(001)", "contact": "CoAl"}, "name": "CoAl on CdTe(001)", "semiconductor": "CdTe", "semiconductor_face": "(001)", "contact": "CoAl", "contact_structure": "CsCl type", "contact_space_group": "Pm-3m", "spin": "none, so any magnetic order is left out", "terminating_element": null, "segregated_element": null, "method": "Periodic cells of alternating semiconductor and contact, each with two interfaces and its own orientation of the contact, which takes the strain. The learned potential PET-MAD chose each cell's endings and arrangement. Our DFT code then relaxed all but the semiconductor's middle in r²SCAN (PAW, 480 eV). A barrier joins r²SCAN's Fermi level to the bulk's HSE06 band edges through the electrostatic potential in that middle, with spin–orbit coupling in the valence edge. It and the interface energy are means of the cell's two interfaces. The interface energy is against the bulk semiconductor and the strained contact, whose strain energy is the learned potential's, at the chemical potentials given, which are in the middle of any range that is left free, and against the pure element for any added atoms. That with no reservoir has each cell at the potentials that favour it least, of those that the two crystals allow. A relaxation has settled once its forces are under 0.12 eV/Å and the next step promises under 0.03 eV, or once they are under 0.35 eV/Å and two steps have gained under 0.03 eV.", "check_against_measurements": {"summary": "The calculated electron barriers were compared with 84 published values, for cleanly laid metals and a few silicides on 16 semiconductors, and their difference between two semiconductors under one contact was 0.42 eV off (root mean square), or 0.38 eV without two partly finished cases. Diamond, SiC, GaN and ZnO were then set aside, as their barriers had been 0.6 to 1.2 eV off in separate checks of changing the contact, and on the other eleven it was 0.30 eV off, against 0.58 eV for predicting none, with barriers that were 0.16 eV too low on average, and nearly 0.4 eV on ZnS, ZnTe and CdTe. The difference between two contacts on one III–V crystal was worse than predicting none, and so was that between two nitrides or other such compounds on Si or Ge. On Ge, counting a later comparison, six of the seven contacts that were calculated under 0.35 eV measure 0.49 to 0.60. The ordered alloys, InAs, GaSb, AlSb, AlP, BP, BAs, BeTe, CdSe, the polar faces of CdS, compound contacts on any of these but Si and Ge, hole barriers, interface energies and the effect of changing the face are unchecked.", "properties": {"electron barrier": {"bar": "missed, with an error in a change of 0.42 eV, against a bar of 0.40 and 1.50 for predicting no change, once two partly finished cases are counted", "least_change_taken_as_resolved": "0.45 eV"}}, "failed": {"a barrier's change between two contacts on one III–V crystal": "an error in a change of 0.22 eV, against a bar of 0.40 and 0.17 for predicting no change", "a barrier's change between two nitrides or other such compounds on Si or Ge": "an error in a change of 0.36 eV, against a bar of 0.40 and 0.26 for predicting no change"}}, "notes": ["every interface is clean and at 0 K; the search lets the outer 3 to 4 Å of each crystal mix, which for a reactive metal can take up most or all of the contact, as that may be only 11 Å thick", "the search is short and can miss the lowest arrangement, and the barriers have no image lowering or band bending", "the k-mesh is shifted to leave out the zone's centre, so states at a band's very edge aren't sampled; a negative barrier means that the Fermi level lies in the band, and its size is rough", "VASP supplied the band edges' small steps from the k-mesh to the true extrema, and the spin–orbit shift"], "caution": "Some of these results are doubtful; see the notes after them.", "electron_barrier_eV": 0.38, "hole_barrier_eV": 0.86, "hse06_band_gap_eV": 1.24, "interface_energy_J_per_m2": 1.15, "interface_energy_with_no_reservoir_J_per_m2": 1.88, "values_are": "means over the cells", "cells_without_a_result": 0, "barrier_standard_error_eV": 0.46, "barrier_standard_error_is": "from these cells' scatter", "chemical_potentials_against_the_elements_eV": {"Cd": -0.57, "Te": -0.57, "Co": -0.54, "Al": -0.54}, "cells": [{"contact_face": "(100)", "contact_strains_percent": [3.9, 3.9], "area_angstrom2": 43.0, "formula": "Al25Cd14Co20Te16", "electron_barrier_eV": -0.08, "hole_barrier_eV": 1.32, "interface_energy_J_per_m2": 1.14, "k_mesh": [4, 4, 1], "largest_force_eV_per_angstrom": 0.051, "relaxation_settled": true, "thickest_mixed_layer_angstrom": 0.0, "contact_atoms": 45, "contact_atoms_over_3.6_angstrom_from_the_semiconductors": 37, "structure_from_the_learned_potential": {"lattice_angstrom": [[4.639, 4.639, 0.0], [-4.639, 4.639, 0.0], [-2.329, -2.247, 38.941]], "species": ["Al", "Al", "Al", "Al", "Al", "Co", "Co", "Co", "Co", "Co", "Al", "Al", "Al", "Al", "Al", "Te", "Te", "Cd", "Cd", "Te", "Te", "Cd", "Cd", "Te", "Te", "Cd", "Cd", "Te", "Te", "Cd", "Cd", "Te", "Te", "Cd", "Cd", "Te", "Te", "Cd", "Cd", "Te", "Te", "Cd", "Cd", "Te", "Te", "Al", "Al", "Al", "Al", "Al", "Co", "Co", "Co", "Co", "Co", "Al", "Al", "Al", "Al", "Al", "Co", "Co", "Co", "Co", "Co", "Al", "Al", "Al", "Al", "Al", "Co", "Co", "Co", "Co", "Co"], "cartesian_positions_angstrom": [[0.025, 2.297, -16.746], [3.737, 4.143, -16.702], [0.954, 5.091, -16.7], [-1.821, 6.005, -16.694], [-2.766, 3.229, -16.694], [1.881, 3.21, -15.308], [2.81, 6.022, -15.301], [-3.703, 5.073, -15.283], [-0.883, 4.159, -15.282], [0.024, 6.936, -15.167], [0.028, 2.296, -14.069], [3.683, 4.16, -13.916], [1.008, 5.069, -13.907], [-2.727, 3.245, -13.894], [-1.861, 5.988, -13.892], [-2.313, 4.616, -11.487], [2.322, 4.529, -11.46], [0.015, 0.109, -9.81], [-0.022, 4.554, -9.791], [0.012, 6.968, -8.278], [0.009, 2.322, -8.102], [-2.372, 2.317, -6.534], [2.397, 2.32, -6.536], [-2.32, 4.639, -4.92], [2.32, 4.639, -4.92], [4.639, 4.639, -3.28], [0.0, 4.639, -3.28], [0.0, 2.32, -1.64], [0.0, 6.959, -1.64], [2.32, 6.959, 0.0], [2.32, 2.32, 0.0], [-2.32, 4.639, 1.64], [2.32, 4.639, 1.64], [4.639, 4.639, 3.28], [0.0, 4.639, 3.28], [0.0, 2.32, 4.92], [0.0, 6.959, 4.92], [2.321, 7.028, 6.536], [2.324, 2.265, 6.532], [2.312, 4.644, 8.107], [-2.352, 4.649, 8.274], [0.058, 4.609, 9.77], [4.512, 4.637, 9.834], [0.206, 6.946, 11.458], [0.019, 2.333, 11.485], [-1.353, 2.803, 13.883], [1.389, 1.937, 13.889], [-0.434, 5.676, 13.898], [0.47, 8.347, 13.916], [2.334, 4.694, 14.058], [-2.302, 4.689, 15.163], [0.473, 3.78, 15.278], [-0.44, 0.962, 15.282], [-1.387, 7.473, 15.296], [1.425, 6.545, 15.308], [-1.37, 2.844, 16.687], [1.406, 1.898, 16.686], [-0.457, 5.618, 16.692], [0.492, 8.402, 16.696], [2.336, 4.689, 16.738], [-1.376, 7.466, 18.086], [-2.301, 4.69, 18.073], [1.411, 6.552, 18.09], [0.473, 3.762, 18.085], [-0.438, 0.978, 18.085], [0.479, 8.402, 19.468], [-0.446, 5.617, 19.468], [-1.376, 2.833, 19.466], [2.336, 4.69, 19.467], [1.409, 1.908, 19.465], [-1.374, 7.465, 20.85], [-2.302, 4.689, 20.861], [1.41, 6.553, 20.85], [0.475, 3.763, 20.847], [-0.44, 0.976, 20.846]]}, "structure_relaxed_in_r2scan": {"lattice_angstrom": [[4.639, 4.639, 0.0], [-4.639, 4.639, 0.0], [-2.324, -2.243, 38.898]], "species": ["Al", "Al", "Al", "Al", "Al", "Co", "Co", "Co", "Co", "Co", "Al", "Al", "Al", "Al", "Al", "Te", "Te", "Cd", "Cd", "Te", "Te", "Cd", "Cd", "Te", "Te", "Cd", "Cd", "Te", "Te", "Cd", "Cd", "Te", "Te", "Cd", "Cd", "Te", "Te", "Cd", "Cd", "Te", "Te", "Cd", "Cd", "Te", "Te", "Al", "Al", "Al", "Al", "Al", "Co", "Co", "Co", "Co", "Co", "Al", "Al", "Al", "Al", "Al", "Co", "Co", "Co", "Co", "Co", "Al", "Al", "Al", "Al", "Al", "Co", "Co", "Co", "Co", "Co"], "cartesian_positions_angstrom": [[0.025, 2.294, -16.733], [3.734, 4.145, -16.692], [0.955, 5.082, -16.69], [-1.828, 6.001, -16.684], [-2.761, 3.225, -16.684], [1.883, 3.201, -15.292], [2.806, 6.024, -15.286], [-3.707, 5.063, -15.266], [-0.881, 4.164, -15.264], [0.025, 6.932, -15.166], [0.026, 2.295, -14.087], [3.684, 4.158, -13.946], [1.006, 5.068, -13.937], [-2.729, 3.239, -13.921], [-1.861, 5.987, -13.92], [-2.311, 4.618, -11.515], [2.315, 4.525, -11.459], [0.021, 0.125, -9.843], [-0.034, 4.56, -9.806], [0.009, 6.978, -8.275], [0.006, 2.325, -8.095], [-2.377, 2.316, -6.558], [2.394, 2.321, -6.559], [-2.32, 4.639, -4.92], [2.32, 4.639, -4.92], [4.639, 4.639, -3.28], [0.0, 4.639, -3.28], [0.0, 2.32, -1.64], [0.0, 6.959, -1.64], [2.32, 6.959, 0.0], [2.32, 2.32, 0.0], [-2.32, 4.639, 1.64], [2.32, 4.639, 1.64], [4.639, 4.639, 3.28], [0.0, 4.639, 3.28], [0.0, 2.32, 4.92], [0.0, 6.959, 4.92], [2.319, 7.029, 6.562], [2.323, 2.264, 6.558], [2.302, 4.644, 8.103], [-2.368, 4.649, 8.274], [0.046, 4.6, 9.791], [4.489, 4.647, 9.869], [0.188, 6.942, 11.462], [0.019, 2.336, 11.519], [-1.35, 2.804, 13.925], [1.396, 1.935, 13.927], [-0.432, 5.672, 13.938], [0.478, 8.349, 13.956], [2.34, 4.691, 14.094], [-2.296, 4.69, 15.172], [0.471, 3.783, 15.27], [-0.428, 0.958, 15.272], [-1.388, 7.47, 15.289], [1.435, 6.548, 15.3], [-1.366, 2.837, 16.691], [1.41, 1.904, 16.69], [-0.446, 5.62, 16.695], [0.49, 8.399, 16.699], [2.341, 4.69, 16.74], [-1.372, 7.466, 18.074], [-2.298, 4.691, 18.058], [1.415, 6.553, 18.077], [0.476, 3.762, 18.071], [-0.434, 0.979, 18.071], [0.484, 8.402, 19.454], [-0.442, 5.617, 19.454], [-1.372, 2.834, 19.452], [2.34, 4.69, 19.453], [1.413, 1.908, 19.452], [-1.371, 7.464, 20.834], [-2.298, 4.69, 20.848], [1.412, 6.555, 20.836], [0.477, 3.764, 20.831], [-0.436, 0.977, 20.83]]}}, {"contact_face": "(111)", "contact_strains_percent": [-1.4, -5.2], "area_angstrom2": 64.6, "formula": "Al40Cd20Co34Te25", "electron_barrier_eV": 0.84, "hole_barrier_eV": 0.4, "interface_energy_J_per_m2": 1.15, "rough_electron_barriers_at_the_semiconductors_upper_and_lower_faces_from_the_field_in_its_middle_eV": [0.55, 1.13], "depth_of_the_deepest_atom_whose_bonding_differs_from_the_bulks_angstrom": 3.4, "k_mesh": [4, 4, 1], "largest_force_eV_per_angstrom": 0.029, "relaxation_settled": true, "thickest_mixed_layer_angstrom": 0.0, "contact_atoms": 74, "contact_atoms_over_3.6_angstrom_from_the_semiconductors": 55, "structure_from_the_learned_potential": {"lattice_angstrom": [[4.639, 4.639, 0.0], [-9.278, 4.639, 0.0], [-2.18, 1.747, 37.42]], "species": ["Co", "Co", "Co", "Co", "Co", "Al", "Al", "Al", "Al", "Al", "Co", "Co", "Co", "Co", "Co", "Al", "Al", "Al", "Al", "Al", "Te", "Te", "Te", "Te", "Cd", "Cd", "Te", "Te", "Te", "Cd", "Cd", "Cd", "Te", "Te", "Te", "Cd", "Cd", "Cd", "Te", "Te", "Te", "Cd", "Cd", "Cd", "Te", "Te", "Te", "Cd", "Cd", "Cd", "Te", "Te", "Te", "Cd", "Cd", "Cd", "Te", "Te", "Te", "Cd", "Cd", "Cd", "Te", "Te", "Te", "Al", "Al", "Al", "Al", "Al", "Co", "Co", "Co", "Co", "Al", "Al", "Al", "Al", "Al", "Co", "Co", "Co", "Co", "Co", "Al", "Al", "Al", "Al", "Al", "Co", "Co", "Co", "Co", "Co", "Al", "Al", "Al", "Al", "Al", "Co", "Co", "Co", "Co", "Co", "Al", "Al", "Al", "Al", "Al", "Co", "Co", "Co", "Co", "Co", "Al", "Al", "Al", "Al", "Al"], "cartesian_positions_angstrom": [[-6.167, 5.474, -15.58], [4.038, 4.548, -15.579], [-2.456, 6.399, -15.577], [0.323, 3.613, -15.572], [-3.389, 2.685, -15.57], [-3.072, 8.568, -14.726], [2.492, 3.0, -14.729], [-4.003, 4.853, -14.725], [-0.306, 5.769, -14.728], [-1.232, 2.058, -14.726], [-5.546, 3.289, -14.022], [0.933, 1.457, -14.024], [1.843, 5.153, -13.985], [-1.844, 4.206, -13.984], [-4.619, 7.02, -13.917], [-6.153, 5.483, -13.08], [-2.497, 6.405, -13.056], [4.045, 4.508, -13.064], [0.289, 3.583, -12.994], [-3.425, 2.648, -12.991], [-5.612, 3.38, -11.456], [1.029, 1.398, -11.46], [1.949, 5.098, -11.421], [-1.93, 4.296, -11.42], [-4.6, 7.082, -11.154], [-0.019, 4.61, -8.44], [-4.627, 6.676, -8.388], [-4.605, 2.597, -8.127], [-0.036, 1.985, -8.099], [-2.329, 2.32, -6.48], [-2.392, 6.996, -6.649], [2.404, 2.303, -6.65], [-2.32, 4.639, -4.92], [-6.959, 4.639, -4.92], [2.32, 4.639, -4.92], [0.0, 0.0, -3.28], [0.0, 4.639, -3.28], [-4.639, 4.639, -3.28], [0.0, 2.32, -1.64], [0.0, 6.959, -1.64], [-4.639, 6.959, -1.64], [-2.32, 6.959, 0.0], [2.32, 2.32, 0.0], [-2.32, 2.32, 0.0], [-6.959, 4.639, 1.64], [2.32, 4.639, 1.64], [-2.32, 4.639, 1.64], [0.0, 4.639, 3.28], [-4.639, 4.639, 3.28], [0.0, 0.0, 3.28], [0.0, 6.959, 4.92], [-4.639, 6.959, 4.92], [0.0, 2.32, 4.92], [2.279, 2.435, 6.603], [-2.331, 2.244, 6.587], [-2.353, 6.871, 6.51], [-1.877, 4.612, 8.052], [2.823, 4.62, 8.258], [-7.09, 4.659, 8.207], [-4.441, 4.478, 8.863], [2.439, 4.22, 10.941], [-7.724, 4.933, 10.946], [-0.306, 6.957, 11.074], [-4.232, 6.43, 11.085], [-1.14, 3.179, 11.281], [-3.356, 3.886, 12.7], [-6.238, 6.688, 12.789], [-2.368, 7.557, 12.787], [0.359, 4.805, 12.797], [-0.568, 1.05, 12.8], [-7.714, 5.093, 13.583], [2.469, 4.201, 13.606], [-3.926, 5.972, 13.63], [-0.216, 6.935, 13.69], [-5.539, 4.486, 14.376], [-4.61, 8.162, 14.377], [-2.681, 1.746, 14.408], [-1.793, 5.374, 14.424], [0.924, 2.63, 14.422], [-3.379, 3.862, 15.229], [-6.149, 6.633, 15.232], [-2.435, 7.564, 15.24], [-0.572, 1.045, 15.245], [0.367, 4.805, 15.253], [-0.276, 6.952, 16.088], [-1.196, 3.238, 16.008], [-7.701, 5.077, 16.058], [-3.992, 6.011, 16.068], [2.509, 4.153, 16.068], [-4.61, 8.165, 16.904], [-5.552, 4.468, 16.907], [-2.732, 1.696, 16.893], [0.948, 2.609, 16.889], [-1.82, 5.382, 16.893], [-2.452, 7.546, 17.712], [-3.378, 3.843, 17.708], [-0.592, 1.055, 17.713], [-6.167, 6.623, 17.711], [0.341, 4.773, 17.71], [2.495, 4.146, 18.542], [-7.714, 5.074, 18.541], [-0.288, 6.93, 18.544], [-1.213, 3.221, 18.536], [-4.001, 5.998, 18.543], [-4.624, 8.159, 19.37], [-5.554, 4.451, 19.374], [-2.764, 1.67, 19.367], [0.943, 2.597, 19.368], [-1.839, 5.376, 19.372], [0.328, 4.759, 20.178], [-0.607, 1.044, 20.179], [-2.465, 7.537, 20.178], [-3.392, 3.826, 20.178], [-6.175, 6.616, 20.181], [2.484, 4.135, 21.029], [-7.723, 5.061, 21.002], [-0.306, 6.914, 21.014], [-1.228, 3.208, 20.999], [-4.016, 5.984, 21.014]]}, "structure_relaxed_in_r2scan": {"lattice_angstrom": [[4.639, 4.639, 0.0], [-9.278, 4.639, 0.0], [-2.172, 1.753, 37.459]], "species": ["Co", "Co", "Co", "Co", "Co", "Al", "Al", "Al", "Al", "Al", "Co", "Co", "Co", "Co", "Co", "Al", "Al", "Al", "Al", "Al", "Te", "Te", "Te", "Te", "Cd", "Cd", "Te", "Te", "Te", "Cd", "Cd", "Cd", "Te", "Te", "Te", "Cd", "Cd", "Cd", "Te", "Te", "Te", "Cd", "Cd", "Cd", "Te", "Te", "Te", "Cd", "Cd", "Cd", "Te", "Te", "Te", "Cd", "Cd", "Cd", "Te", "Te", "Te", "Cd", "Cd", "Cd", "Te", "Te", "Te", "Al", "Al", "Al", "Al", "Al", "Co", "Co", "Co", "Co", "Al", "Al", "Al", "Al", "Al", "Co", "Co", "Co", "Co", "Co", "Al", "Al", "Al", "Al", "Al", "Co", "Co", "Co", "Co", "Co", "Al", "Al", "Al", "Al", "Al", "Co", "Co", "Co", "Co", "Co", "Al", "Al", "Al", "Al", "Al", "Co", "Co", "Co", "Co", "Co", "Al", "Al", "Al", "Al", "Al"], "cartesian_positions_angstrom": [[-6.163, 5.474, -15.596], [4.041, 4.54, -15.592], [-2.46, 6.401, -15.59], [0.327, 3.608, -15.589], [-3.39, 2.684, -15.588], [-3.073, 8.566, -14.736], [2.494, 2.994, -14.734], [-4.003, 4.853, -14.734], [-0.302, 5.766, -14.736], [-1.231, 2.059, -14.734], [-5.547, 3.291, -13.997], [0.933, 1.452, -13.999], [1.853, 5.143, -13.969], [-1.849, 4.206, -13.966], [-4.617, 7.019, -13.927], [-6.149, 5.485, -13.089], [-2.502, 6.394, -13.065], [4.038, 4.501, -13.068], [0.285, 3.581, -13.006], [-3.42, 2.639, -13.006], [-5.61, 3.379, -11.45], [1.038, 1.395, -11.449], [1.931, 5.098, -11.409], [-1.92, 4.295, -11.409], [-4.59, 7.09, -11.143], [-0.024, 4.594, -8.485], [-4.633, 6.688, -8.397], [-4.603, 2.589, -8.125], [-0.045, 1.962, -8.1], [-2.33, 2.321, -6.474], [-2.381, 6.993, -6.642], [2.381, 2.31, -6.64], [-2.32, 4.639, -4.92], [-6.959, 4.639, -4.92], [2.32, 4.639, -4.92], [0.0, 0.0, -3.28], [0.0, 4.639, -3.28], [-4.639, 4.639, -3.28], [0.0, 2.32, -1.64], [0.0, 6.959, -1.64], [-4.639, 6.959, -1.64], [-2.32, 6.959, 0.0], [2.32, 2.32, 0.0], [-2.32, 2.32, 0.0], [-6.959, 4.639, 1.64], [2.32, 4.639, 1.64], [-2.32, 4.639, 1.64], [0.0, 4.639, 3.28], [-4.639, 4.639, 3.28], [0.0, 0.0, 3.28], [0.0, 6.959, 4.92], [-4.639, 6.959, 4.92], [0.0, 2.32, 4.92], [2.29, 2.427, 6.592], [-2.328, 2.271, 6.575], [-2.353, 6.844, 6.49], [-1.868, 4.614, 8.06], [2.782, 4.626, 8.264], [-7.095, 4.647, 8.183], [-4.442, 4.45, 8.84], [2.427, 4.228, 10.938], [-7.696, 4.909, 10.927], [-0.328, 6.959, 11.044], [-4.24, 6.412, 11.061], [-1.145, 3.166, 11.302], [-3.388, 3.883, 12.691], [-6.21, 6.679, 12.79], [-2.37, 7.556, 12.789], [0.365, 4.82, 12.786], [-0.564, 1.044, 12.804], [-7.714, 5.102, 13.584], [2.474, 4.192, 13.605], [-3.932, 5.978, 13.608], [-0.222, 6.933, 13.67], [-5.536, 4.485, 14.384], [-4.603, 8.163, 14.376], [-2.684, 1.749, 14.403], [-1.796, 5.365, 14.416], [0.921, 2.636, 14.416], [-3.377, 3.862, 15.245], [-6.16, 6.642, 15.238], [-2.438, 7.567, 15.244], [-0.573, 1.044, 15.25], [0.369, 4.8, 15.256], [-0.273, 6.95, 16.076], [-1.195, 3.241, 16.022], [-7.699, 5.079, 16.058], [-3.99, 6.012, 16.058], [2.509, 4.158, 16.067], [-4.606, 8.166, 16.908], [-5.546, 4.471, 16.913], [-2.731, 1.698, 16.904], [0.953, 2.609, 16.898], [-1.82, 5.39, 16.902], [-2.447, 7.55, 17.723], [-3.374, 3.847, 17.719], [-0.588, 1.057, 17.725], [-6.162, 6.625, 17.722], [0.345, 4.776, 17.719], [2.499, 4.148, 18.554], [-7.71, 5.075, 18.556], [-0.281, 6.932, 18.555], [-1.206, 3.226, 18.55], [-3.997, 6.001, 18.556], [-4.618, 8.162, 19.392], [-5.548, 4.453, 19.396], [-2.757, 1.673, 19.389], [0.949, 2.599, 19.391], [-1.832, 5.379, 19.394], [0.334, 4.761, 20.202], [-0.602, 1.045, 20.202], [-2.458, 7.537, 20.202], [-3.387, 3.829, 20.201], [-6.169, 6.617, 20.204], [2.492, 4.138, 21.061], [-7.717, 5.063, 21.044], [-0.296, 6.918, 21.054], [-1.221, 3.21, 21.041], [-4.007, 5.988, 21.055]]}}], "notes_on_the_results": {"notes": ["in cells 1 and 2 the two interfaces together are rich in the semiconductor's anions, as the search could choose among a face's endings and add atoms; a real contact with fewer to draw on could have another barrier", "at electron barriers under 0.12 eV the Fermi level is inside r²SCAN's own conduction band, whose electrons may hold the barrier up", "the search could add or remove atoms at the chemical potentials given, as if from a reservoir, and the interface energy includes what that gained; had the two crystals been their only source, with pure elements left over, the same cells would give 1.88 J/m², or less if those elements reacted in turn", "the calculated gap is 0.2 to 0.4 eV narrower than the measured one"]}, "run_times": ["structure search with the learned potential PET-MAD, 2 runs (75 to 119 atoms): 412 to 1,469 s each on 16 vCPUs (AMD EPYC).", "r²SCAN relaxation in our DFT code, 2 runs (75 to 119 atoms): 47 to 122 s each on 16 vCPUs (AMD EPYC, Intel Xeon).", "r²SCAN single point in our DFT code (75 atoms): 240 s on 16 vCPUs (AMD EPYC).", "r²SCAN single point in our DFT code (119 atoms): 273 s on 16 vCPUs (Intel Xeon)."]}